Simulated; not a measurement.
{"material": "amorphous Ga₀.₈Ta₀.₂O₁.₇ on GaN", "family": "amorphous insulators on GaN and silicon carbide", "design": {"channel": "GaN", "host": "Ga", "guest": "Ta", "share": 0.2, "nitrogen": 0}, "what": "one periodic stack of amorphous Ga₀.₈Ta₀.₂O₁.₇ and GaN(0001), with two interfaces", "formula": "Ga155Ta9H18N120O84", "method": "Quenched from the melt with the learned potential PET-MAD, and partly relaxed in r²SCAN with the channel's inner planes held. The barriers use this stack's line-up, HSE06 edges for the channel, and dielectric-dependent PBE0 edges for the vibrating glass. The channel is two mirrored halves, whose backs are capped with hydrogen and face each other across a gap.", "check_against_measurements": {"summary": "Barriers for holes were compared with 18 photoemission values from three groups, mostly of simple oxides on GaN. A change of insulator within one group's values was 0.63 eV off, against 1.03 eV for predicting no change, but among the metal oxides alone it was hardly better than predicting no change. Barriers for electrons failed the same check (1.6 eV off, no better than no change), and oxynitrides, the interface's own dipole and the other properties are unchecked.", "properties": {"barrier for holes": {"bar": "missed, with an error in a change of 0.63 eV, where 0.5 was allowed and predicting no change gives 1.03", "least_change_taken_as_resolved": "0.65 eV"}}, "failed": {"barrier for electrons": "an error in a change of 1.63 eV, against a bar of 0.50 and 1.60 for predicting no change"}}, "known_limit": "Against 12 measured cases on GaN and SiC, ten of this method's conduction edges were within about 0.8 eV, as often high as low. MgO's was about 3 eV too low, and that of an oxide of Al and Ti 1.5 eV too high. So a change in the barrier for electrons between insulators was no better than predicting none.", "caveats": ["By our own rule, a cell is partly crystallised if its cations' strongest Bragg peak is over half a perfect crystal's. Glassy ones have 0.15 to 0.4 of it, and some lie between.", "The hybrid's gaps of these glasses can miss those of real films by about 2 eV either way. Silica's is 9.9 eV against a measured 8.9 (Afanas'ev and Stesmans, 2000), and MgO's barriers on GaN are 2.3 eV for holes and 0.1 for electrons, against a measured 1.2 and 2.8 (Supardan and colleagues, 2019)."], "against_photoemission": "This very pair wasn't compared. In the check's Ga₂O₃ on GaN, the insulator's conduction edge over the channel's valence edge is 0.38 eV below one group's measured value, and the barrier for holes is within 0.1 eV of one group's measured value. This design may miss by another amount.", "quench_ps": 13.8, "partly_crystallised": false, "strongest_bragg_peak_of_the_cations": 0.235, "barriers_ev": {"electrons": 1.089, "holes": 1.238}, "r2scan_gap_at_one_k_point_ev": 2.427, "largest_force_left_ev_angstrom": 0.07, "structure_from_learned_potential": {"lattice_angstrom": [[9.567, 5.524, 0.0], [-9.567, 5.524, 0.0], [0.0, 0.0, 46.723]], "sites_fractional": [["Ga", 0.9992, 0.5055, 0.6], ["Ga", 0.1676, 0.8385, 0.6016], ["Ga", 0.9969, 0.0022, 0.6004], ["Ga", 0.1635, 0.3351, 0.6003], ["Ga", 0.329, 0.6667, 0.5993], ["Ga", 0.3302, 0.1706, 0.6008], ["Ga", 0.4992, 0.502, 0.6018], ["Ga", 0.664, 0.8343, 0.5977], ["Ga", 0.5005, 0.9989, 0.6], ["Ga", 0.6624, 0.3298, 0.5991], ["Ga", 0.8264, 0.6627, 0.6], ["Ga", 0.8335, 0.1698, 0.6015], ["N", 0.1645, 0.6715, 0.5864], ["N", 0.3342, 0.0045, 0.5877], ["N", 0.1639, 0.1678, 0.5863], ["N", 0.332, 0.5007, 0.5872], ["N", 0.495, 0.8325, 0.5856], ["N", 0.4978, 0.335, 0.5872], ["N", 0.6631, 0.6654, 0.5859], ["N", 0.8319, 0.0031, 0.5864], ["N", 0.6664, 0.1654, 0.5865], ["N", 0.8295, 0.4978, 0.5864], ["N", 0.9969, 0.833, 0.5884], ["N", 0.9987, 0.3382, 0.587], ["Ga", 0.1664, 0.6674, 0.5449], ["Ga", 0.3335, 0.0007, 0.5454], ["Ga", 0.1665, 0.1669, 0.5449], ["Ga", 0.3335, 0.5, 0.5452], ["Ga", 0.4991, 0.8333, 0.5444], ["Ga", 0.4995, 0.3338, 0.5452], ["Ga", 0.6658, 0.6657, 0.5446], ["Ga", 0.8336, 0.001, 0.5448], ["Ga", 0.6671, 0.1663, 0.5449], ["Ga", 0.8331, 0.4997, 0.5448], ["Ga", 0.9998, 0.8333, 0.5456], ["Ga", 0.9998, 0.3339, 0.5452], ["N", 0.0, 0.5, 0.5312], ["N", 0.1667, 0.8333, 0.5312], ["N", 0.0, 0.0, 0.5312], ["N", 0.1667, 0.3333, 0.5312], ["N", 0.3333, 0.6667, 0.5312], ["N", 0.3333, 0.1667, 0.5312], ["N", 0.5, 0.5, 0.5312], ["N", 0.6667, 0.8333, 0.5312], ["N", 0.5, 0.0, 0.5312], ["N", 0.6667, 0.3333, 0.5312], ["N", 0.8333, 0.6667, 0.5312], ["N", 0.8333, 0.1667, 0.5312], ["Ga", 0.0, 0.5, 0.4893], ["Ga", 0.1667, 0.8333, 0.4893], ["Ga", 0.0, 0.0, 0.4893], ["Ga", 0.1667, 0.3333, 0.4893], ["Ga", 0.3333, 0.6667, 0.4893], ["Ga", 0.3333, 0.1667, 0.4893], ["Ga", 0.5, 0.5, 0.4893], ["Ga", 0.6667, 0.8333, 0.4893], ["Ga", 0.5, 0.0, 0.4893], ["Ga", 0.6667, 0.3333, 0.4893], ["Ga", 0.8333, 0.6667, 0.4893], ["Ga", 0.8333, 0.1667, 0.4893], ["N", 0.1667, 0.6667, 0.4756], ["N", 0.3333, 1.0, 0.4756], ["N", 0.1667, 0.1667, 0.4756], ["N", 0.3333, 0.5, 0.4756], ["N", 0.5, 0.8333, 0.4756], ["N", 0.5, 0.3333, 0.4756], ["N", 0.6667, 0.6667, 0.4756], ["N", 0.8333, 1.0, 0.4756], ["N", 0.6667, 0.1667, 0.4756], ["N", 0.8333, 0.5, 0.4756], ["N", 0.0, 0.8333, 0.4756], ["N", 1.0, 0.3333, 0.4756], ["Ga", 0.1667, 0.6667, 0.4338], ["Ga", 0.3333, 1.0, 0.4338], ["Ga", 0.1667, 0.1667, 0.4338], ["Ga", 0.3333, 0.5, 0.4338], ["Ga", 0.5, 0.8333, 0.4338], ["Ga", 0.5, 0.3333, 0.4338], ["Ga", 0.6667, 0.6667, 0.4338], ["Ga", 0.8333, 1.0, 0.4338], ["Ga", 0.6667, 0.1667, 0.4338], ["Ga", 0.8333, 0.5, 0.4338], ["Ga", 0.0, 0.8333, 0.4338], ["Ga", 1.0, 0.3333, 0.4338], ["N", 0.0, 0.5, 0.4201], ["N", 0.1667, 0.8333, 0.4201], ["N", 0.0, 0.0, 0.4201], ["N", 0.1667, 0.3333, 0.4201], ["N", 0.3333, 0.6667, 0.4201], ["N", 0.3333, 0.1667, 0.4201], ["N", 0.5, 0.5, 0.4201], ["N", 0.6667, 0.8333, 0.4201], ["N", 0.5, 0.0, 0.4201], ["N", 0.6667, 0.3333, 0.4201], ["N", 0.8333, 0.6667, 0.4201], ["N", 0.8333, 0.1667, 0.4201], ["Ga", 0.0, 0.5, 0.3782], ["Ga", 0.1667, 0.8333, 0.3782], ["Ga", 0.0, 0.0, 0.3782], ["Ga", 0.1667, 0.3333, 0.3782], ["Ga", 0.3333, 0.6667, 0.3782], ["Ga", 0.3333, 0.1667, 0.3782], ["Ga", 0.5, 0.5, 0.3782], ["Ga", 0.6667, 0.8333, 0.3782], ["Ga", 0.5, 0.0, 0.3782], ["Ga", 0.6667, 0.3333, 0.3782], ["Ga", 0.8333, 0.6667, 0.3782], ["Ga", 0.8333, 0.1667, 0.3782], ["N", 0.1667, 0.6667, 0.3645], ["N", 0.3333, 1.0, 0.3645], ["N", 0.1667, 0.1667, 0.3645], ["N", 0.3333, 0.5, 0.3645], ["N", 0.5, 0.8333, 0.3645], ["N", 0.5, 0.3333, 0.3645], ["N", 0.6667, 0.6667, 0.3645], ["N", 0.8333, 1.0, 0.3645], ["N", 0.6667, 0.1667, 0.3645], ["N", 0.8333, 0.5, 0.3645], ["N", 0.0, 0.8333, 0.3645], ["N", 1.0, 0.3333, 0.3645], ["H", 0.3333, 1.0, 0.3426], ["H", 0.1667, 0.1667, 0.3426], ["H", 0.3333, 0.5, 0.3426], ["H", 0.5, 0.8333, 0.3426], ["H", 0.6667, 0.6667, 0.3426], ["H", 0.6667, 0.1667, 0.3426], ["H", 0.8333, 0.5, 0.3426], ["H", 0.0, 0.8333, 0.3426], ["H", 1.0, 0.3333, 0.3426], ["Ga", 0.9993, 0.4914, 0.0007], ["Ga", 0.1697, 0.8287, 0.9981], ["Ga", 0.0045, 0.9994, 0.0006], ["Ga", 0.1672, 0.3309, 0.0019], ["Ga", 0.3327, 0.6625, 0.9998], ["Ga", 0.336, 0.1689, 0.0005], ["Ga", 0.4938, 0.4972, 0.001], ["Ga", 0.6749, 0.8314, 0.9994], ["Ga", 0.5002, 0.9993, 0.0002], ["Ga", 0.6663, 0.3358, 0.0007], ["Ga", 0.8385, 0.6644, 0.0009], ["Ga", 0.8334, 0.1632, 0.9993], ["N", 0.1665, 0.6618, 0.0137], ["N", 0.3323, 0.998, 0.0131], ["N", 0.1686, 0.1656, 0.0147], ["N", 0.3305, 0.4996, 0.0151], ["N", 0.5042, 0.831, 0.0122], ["N", 0.5, 0.3341, 0.0151], ["N", 0.668, 0.662, 0.0131], ["N", 0.8357, 0.9991, 0.014], ["N", 0.667, 0.1667, 0.0126], ["N", 0.8359, 0.4978, 0.0142], ["N", 0.0049, 0.832, 0.0135], ["N", 0.9979, 0.3271, 0.0144], ["Ga", 0.1667, 0.6662, 0.0553], ["Ga", 0.3325, 0.9995, 0.0551], ["Ga", 0.1671, 0.1665, 0.0559], ["Ga", 0.333, 0.5002, 0.0562], ["Ga", 0.5008, 0.8327, 0.0549], ["Ga", 0.4998, 0.3334, 0.056], ["Ga", 0.6669, 0.6661, 0.0553], ["Ga", 0.8339, 0.0002, 0.0554], ["Ga", 0.6671, 0.1668, 0.0551], ["Ga", 0.8338, 0.4997, 0.0558], ["Ga", 0.0014, 0.8335, 0.0553], ["Ga", 0.9995, 0.3324, 0.0558], ["N", 0.0, 0.5, 0.0693], ["N", 0.1667, 0.8333, 0.0693], ["N", 0.0, 0.0, 0.0693], ["N", 0.1667, 0.3333, 0.0693], ["N", 0.3333, 0.6667, 0.0693], ["N", 0.3333, 0.1667, 0.0693], ["N", 0.5, 0.5, 0.0693], ["N", 0.6667, 0.8333, 0.0693], ["N", 0.5, 0.0, 0.0693], ["N", 0.6667, 0.3333, 0.0693], ["N", 0.8333, 0.6667, 0.0693], ["N", 0.8333, 0.1667, 0.0693], ["Ga", 0.0, 0.5, 0.1112], ["Ga", 0.1667, 0.8333, 0.1112], ["Ga", 0.0, 0.0, 0.1112], ["Ga", 0.1667, 0.3333, 0.1112], ["Ga", 0.3333, 0.6667, 0.1112], ["Ga", 0.3333, 0.1667, 0.1112], ["Ga", 0.5, 0.5, 0.1112], ["Ga", 0.6667, 0.8333, 0.1112], ["Ga", 0.5, 0.0, 0.1112], ["Ga", 0.6667, 0.3333, 0.1112], ["Ga", 0.8333, 0.6667, 0.1112], ["Ga", 0.8333, 0.1667, 0.1112], ["N", 0.1667, 0.6667, 0.1249], ["N", 0.3333, 1.0, 0.1249], ["N", 0.1667, 0.1667, 0.1249], ["N", 0.3333, 0.5, 0.1249], ["N", 0.5, 0.8333, 0.1249], ["N", 0.5, 0.3333, 0.1249], ["N", 0.6667, 0.6667, 0.1249], ["N", 0.8333, 1.0, 0.1249], ["N", 0.6667, 0.1667, 0.1249], ["N", 0.8333, 0.5, 0.1249], ["N", 0.0, 0.8333, 0.1249], ["N", 1.0, 0.3333, 0.1249], ["Ga", 0.1667, 0.6667, 0.1668], ["Ga", 0.3333, 1.0, 0.1668], ["Ga", 0.1667, 0.1667, 0.1668], ["Ga", 0.3333, 0.5, 0.1668], ["Ga", 0.5, 0.8333, 0.1668], ["Ga", 0.5, 0.3333, 0.1668], ["Ga", 0.6667, 0.6667, 0.1668], ["Ga", 0.8333, 1.0, 0.1668], ["Ga", 0.6667, 0.1667, 0.1668], ["Ga", 0.8333, 0.5, 0.1668], ["Ga", 0.0, 0.8333, 0.1668], ["Ga", 1.0, 0.3333, 0.1668], ["N", 0.0, 0.5, 0.1805], ["N", 0.1667, 0.8333, 0.1805], ["N", 0.0, 0.0, 0.1805], ["N", 0.1667, 0.3333, 0.1805], ["N", 0.3333, 0.6667, 0.1805], ["N", 0.3333, 0.1667, 0.1805], ["N", 0.5, 0.5, 0.1805], ["N", 0.6667, 0.8333, 0.1805], ["N", 0.5, 0.0, 0.1805], ["N", 0.6667, 0.3333, 0.1805], ["N", 0.8333, 0.6667, 0.1805], ["N", 0.8333, 0.1667, 0.1805], ["Ga", 0.0, 0.5, 0.2223], ["Ga", 0.1667, 0.8333, 0.2223], ["Ga", 0.0, 0.0, 0.2223], ["Ga", 0.1667, 0.3333, 0.2223], ["Ga", 0.3333, 0.6667, 0.2223], ["Ga", 0.3333, 0.1667, 0.2223], ["Ga", 0.5, 0.5, 0.2223], ["Ga", 0.6667, 0.8333, 0.2223], ["Ga", 0.5, 0.0, 0.2223], ["Ga", 0.6667, 0.3333, 0.2223], ["Ga", 0.8333, 0.6667, 0.2223], ["Ga", 0.8333, 0.1667, 0.2223], ["N", 0.1667, 0.6667, 0.236], ["N", 0.3333, 1.0, 0.236], ["N", 0.1667, 0.1667, 0.236], ["N", 0.3333, 0.5, 0.236], ["N", 0.5, 0.8333, 0.236], ["N", 0.5, 0.3333, 0.236], ["N", 0.6667, 0.6667, 0.236], ["N", 0.8333, 1.0, 0.236], ["N", 0.6667, 0.1667, 0.236], ["N", 0.8333, 0.5, 0.236], ["N", 0.0, 0.8333, 0.236], ["N", 1.0, 0.3333, 0.236], ["H", 0.3333, 1.0, 0.2579], ["H", 0.1667, 0.1667, 0.2579], ["H", 0.3333, 0.5, 0.2579], ["H", 0.5, 0.8333, 0.2579], ["H", 0.6667, 0.6667, 0.2579], ["H", 0.6667, 0.1667, 0.2579], ["H", 0.8333, 0.5, 0.2579], ["H", 0.0, 0.8333, 0.2579], ["H", 1.0, 0.3333, 0.2579], ["O", 0.6449, 0.7123, 0.8656], ["Ga", 0.1684, 0.6873, 0.6582], ["O", 0.8951, 0.4325, 0.749], ["O", 0.7895, 0.8476, 0.9088], ["O", 0.6958, 0.8119, 0.7845], ["O", 0.0227, 0.0129, 0.9615], ["O", 0.9918, 0.6603, 0.9082], ["Ga", 0.5709, 0.7036, 0.9028], ["Ta", 0.5071, 0.366, 0.9395], ["O", 0.0121, 0.9339, 0.8784], ["Ga", 0.4661, 0.9862, 0.7093], ["O", 0.454, 0.4926, 0.9624], ["Ga", 0.8655, 0.0084, 0.9408], ["O", 0.792, 0.7369, 0.6861], ["Ta", 0.8412, 0.8712, 0.8619], ["O", 0.9584, 0.5798, 0.8064], ["Ta", 0.341, 0.2427, 0.8819], ["O", 0.3504, 0.2899, 0.8097], ["Ga", 0.182, 0.3261, 0.7123], ["Ga", 0.8945, 0.8666, 0.7837], ["Ga", 0.0037, 0.3122, 0.9399], ["O", 0.6019, 0.6544, 0.7345], ["Ta", 0.2772, 0.8989, 0.7784], ["Ga", 0.3088, 0.4258, 0.8079], ["O", 0.1058, 0.9372, 0.6895], ["Ga", 0.482, 0.2743, 0.7889], ["O", 0.081, 0.8741, 0.7848], ["O", 0.0206, 0.3216, 0.6965], ["O", 0.9675, 0.7194, 0.7277], ["O", 0.5352, 0.838, 0.9191], ["O", 0.208, 0.288, 0.8697], ["O", 0.6423, 0.3648, 0.9629], ["Ga", 0.9536, 0.6173, 0.7611], ["Ta", 0.9927, 0.1597, 0.663], ["O", 0.6762, 0.3231, 0.7966], ["O", 0.1707, 0.2015, 0.6833], ["Ga", 0.0538, 0.7754, 0.8203], ["O", 0.7975, 0.418, 0.6898], ["Ga", 0.5907, 0.1611, 0.662], ["O", 0.9846, 0.468, 0.9608], ["O", 0.3618, 0.8213, 0.6869], ["O", 0.4342, 0.5725, 0.7834], ["O", 0.319, 0.3306, 0.9196], ["O", 0.8191, 0.6669, 0.7739], ["O", 0.3224, 0.1831, 0.6406], ["O", 0.0819, 0.7599, 0.8589], ["O", 0.8794, 0.028, 0.6933], ["O", 0.0041, 0.1572, 0.9201], ["Ta", 0.1811, 0.9205, 0.8857], ["Ga", 0.7716, 0.7184, 0.9381], ["Ga", 0.5319, 0.545, 0.8459], ["O", 0.7742, 0.6163, 0.6381], ["Ta", 0.3819, 0.8294, 0.937], ["O", 0.2906, 0.8542, 0.905], ["Ga", 0.9968, 0.1343, 0.7576], ["O", 0.6903, 0.0734, 0.7923], ["Ga", 0.3007, 0.4877, 0.937], ["O", 0.4892, 0.4968, 0.642], ["O", 0.5433, 0.727, 0.6818], ["O", 0.8645, 0.1861, 0.6406], ["O", 0.4724, 0.9791, 0.9611], ["O", 0.1313, 0.4484, 0.9146], ["O", 0.3585, 0.5298, 0.8422], ["O", 0.8134, 0.4756, 0.8573], ["O", 0.343, 0.206, 0.962], ["Ga", 0.7595, 0.0583, 0.7156], ["O", 0.3148, 0.9121, 0.7347], ["O", 0.8554, 0.1735, 0.7466], ["Ga", 0.4552, 0.6183, 0.7118], ["O", 0.6395, 0.8118, 0.636], ["O", 0.2399, 0.8193, 0.8147], ["O", 0.9983, 0.0268, 0.6395], ["O", 0.4952, 0.3885, 0.8653], ["Ga", 0.0428, 0.4722, 0.8193], ["O", 0.6728, 0.3175, 0.639], ["Ga", 0.2252, 0.4644, 0.8765], ["O", 0.734, 0.8398, 0.9614], ["Ga", 0.4847, 0.8176, 0.6567], ["O", 0.0992, 0.6121, 0.6947], ["O", 0.1662, 0.2738, 0.7489], ["O", 0.424, 0.1004, 0.6836], ["Ta", 0.9396, 0.8494, 0.7092], ["O", 0.3007, 0.0655, 0.8619], ["O", 0.162, 0.3335, 0.9623], ["Ga", 0.9462, 0.433, 0.7084], ["O", 0.3162, 0.6814, 0.6388], ["O", 0.8732, 0.6698, 0.9611], ["O", 0.3535, 0.4432, 0.6956], ["O", 0.1808, 0.4823, 0.796], ["O", 0.959, 0.0608, 0.7944], ["O", 0.4008, 0.0869, 0.7817], ["Ga", 0.8419, 0.1041, 0.8147], ["O", 0.1527, 0.6856, 0.7604], ["Ga", 0.8187, 0.4907, 0.6551], ["Ga", 0.7941, 0.269, 0.7752], ["O", 0.3312, 0.6573, 0.9588], ["O", 0.5281, 0.9962, 0.6395], ["O", 0.3115, 0.6162, 0.7325], ["O", 0.8451, 0.1582, 0.9596], ["O", 0.1904, 0.8562, 0.6418], ["O", 0.9301, 0.9472, 0.7441], ["O", 0.8956, 0.8133, 0.828], ["O", 0.5922, 0.9347, 0.7335], ["Ga", 0.0148, 0.6352, 0.945], ["O", 0.6507, 0.107, 0.6939], ["O", 0.4136, 0.8215, 0.7795], ["O", 0.5438, 0.4096, 0.7611], ["O", 0.9096, 0.2944, 0.8083], ["O", 0.4937, 0.2546, 0.9091], ["O", 0.2126, 0.0626, 0.9126], ["Ga", 0.1683, 0.1631, 0.9398], ["O", 0.825, 0.0205, 0.8494], ["O", 0.3808, 0.5809, 0.9012], ["O", 0.999, 0.5506, 0.6389], ["O", 0.1787, 0.7879, 0.9594], ["O", 0.0881, 0.499, 0.8579], ["O", 0.1613, 0.3291, 0.6398], ["Ga", 0.3229, 0.3481, 0.6591], ["Ga", 0.6043, 0.906, 0.7724], ["Ga", 0.6534, 0.676, 0.658], ["O", 0.6361, 0.5437, 0.8154], ["Ga", 0.2517, 0.0252, 0.6648], ["O", 0.6227, 0.5696, 0.9206], ["Ga", 0.2322, 0.7267, 0.7207], ["Ga", 0.7606, 0.4766, 0.8211], ["Ta", 0.6146, 0.5956, 0.7706], ["Ga", 0.981, 0.5756, 0.8741], ["Ga", 0.3019, 0.6304, 0.7723]]}, "structure_after_r2scan": {"lattice_angstrom": [[9.567, 5.524, 0.0], [-9.567, 5.524, 0.0], [0.0, 0.0, 46.723]], "sites_fractional": [["Ga", 0.0008, 0.5059, 0.6], ["Ga", 0.1693, 0.8387, 0.6018], ["Ga", 0.9985, 0.003, 0.6004], ["Ga", 0.1654, 0.3354, 0.6003], ["Ga", 0.3307, 0.6671, 0.5994], ["Ga", 0.3317, 0.1705, 0.6007], ["Ga", 0.5008, 0.5023, 0.6017], ["Ga", 0.6655, 0.8345, 0.5977], ["Ga", 0.5024, 0.9992, 0.6001], ["Ga", 0.6641, 0.3303, 0.5993], ["Ga", 0.8281, 0.663, 0.6], ["Ga", 0.8355, 0.1704, 0.6014], ["N", 0.1662, 0.672, 0.5865], ["N", 0.3358, 0.0045, 0.5877], ["N", 0.1656, 0.1682, 0.5863], ["N", 0.3337, 0.5013, 0.5871], ["N", 0.4967, 0.8329, 0.5856], ["N", 0.4995, 0.3352, 0.5872], ["N", 0.6648, 0.6658, 0.5858], ["N", 0.8333, 0.0035, 0.5864], ["N", 0.6681, 0.166, 0.5866], ["N", 0.8311, 0.4981, 0.5863], ["N", 0.9986, 0.8335, 0.5885], ["N", 0.0006, 0.3387, 0.587], ["Ga", 0.1666, 0.6676, 0.5449], ["Ga", 0.3337, 0.0007, 0.5455], ["Ga", 0.1667, 0.167, 0.5449], ["Ga", 0.3337, 0.5001, 0.5452], ["Ga", 0.4992, 0.8333, 0.5444], ["Ga", 0.4998, 0.3338, 0.5452], ["Ga", 0.666, 0.6657, 0.5446], ["Ga", 0.8338, 0.0011, 0.5449], ["Ga", 0.6673, 0.1664, 0.545], ["Ga", 0.8332, 0.4997, 0.5448], ["Ga", 1.0, 0.8334, 0.5457], ["Ga", 0.0001, 0.3341, 0.5452], ["N", 0.0, 0.5, 0.5312], ["N", 0.1667, 0.8333, 0.5312], ["N", 0.0, 0.0, 0.5312], ["N", 0.1667, 0.3333, 0.5312], ["N", 0.3333, 0.6667, 0.5312], ["N", 0.3333, 0.1667, 0.5312], ["N", 0.5, 0.5, 0.5312], ["N", 0.6667, 0.8333, 0.5312], ["N", 0.5, 0.0, 0.5312], ["N", 0.6667, 0.3333, 0.5312], ["N", 0.8333, 0.6667, 0.5312], ["N", 0.8333, 0.1667, 0.5312], ["Ga", 0.0, 0.5, 0.4893], ["Ga", 0.1667, 0.8333, 0.4893], ["Ga", 0.0, 0.0, 0.4893], ["Ga", 0.1667, 0.3333, 0.4893], ["Ga", 0.3333, 0.6667, 0.4893], ["Ga", 0.3333, 0.1667, 0.4893], ["Ga", 0.5, 0.5, 0.4893], ["Ga", 0.6667, 0.8333, 0.4893], ["Ga", 0.5, 0.0, 0.4893], ["Ga", 0.6667, 0.3333, 0.4893], ["Ga", 0.8333, 0.6667, 0.4893], ["Ga", 0.8333, 0.1667, 0.4893], ["N", 0.1667, 0.6667, 0.4756], ["N", 0.3333, 1.0, 0.4756], ["N", 0.1667, 0.1667, 0.4756], ["N", 0.3333, 0.5, 0.4756], ["N", 0.5, 0.8333, 0.4756], ["N", 0.5, 0.3333, 0.4756], ["N", 0.6667, 0.6667, 0.4756], ["N", 0.8333, 1.0, 0.4756], ["N", 0.6667, 0.1667, 0.4756], ["N", 0.8333, 0.5, 0.4756], ["N", 0.0, 0.8333, 0.4756], ["N", 1.0, 0.3333, 0.4756], ["Ga", 0.1667, 0.6667, 0.4338], ["Ga", 0.3333, 1.0, 0.4338], ["Ga", 0.1667, 0.1667, 0.4338], ["Ga", 0.3333, 0.5, 0.4338], ["Ga", 0.5, 0.8333, 0.4338], ["Ga", 0.5, 0.3333, 0.4338], ["Ga", 0.6667, 0.6667, 0.4338], ["Ga", 0.8333, 1.0, 0.4338], ["Ga", 0.6667, 0.1667, 0.4338], ["Ga", 0.8333, 0.5, 0.4338], ["Ga", 0.0, 0.8333, 0.4338], ["Ga", 1.0, 0.3333, 0.4338], ["N", 0.0, 0.5, 0.4201], ["N", 0.1667, 0.8333, 0.4201], ["N", 0.0, 0.0, 0.4201], ["N", 0.1667, 0.3333, 0.4201], ["N", 0.3333, 0.6667, 0.4201], ["N", 0.3333, 0.1667, 0.4201], ["N", 0.5, 0.5, 0.4201], ["N", 0.6667, 0.8333, 0.4201], ["N", 0.5, 0.0, 0.4201], ["N", 0.6667, 0.3333, 0.4201], ["N", 0.8333, 0.6667, 0.4201], ["N", 0.8333, 0.1667, 0.4201], ["Ga", 0.0, 0.5, 0.3782], ["Ga", 0.1667, 0.8333, 0.3782], ["Ga", 0.0, 0.0, 0.3782], ["Ga", 0.1667, 0.3333, 0.3782], ["Ga", 0.3333, 0.6667, 0.3782], ["Ga", 0.3333, 0.1667, 0.3782], ["Ga", 0.5, 0.5, 0.3782], ["Ga", 0.6667, 0.8333, 0.3782], ["Ga", 0.5, 0.0, 0.3782], ["Ga", 0.6667, 0.3333, 0.3782], ["Ga", 0.8333, 0.6667, 0.3782], ["Ga", 0.8333, 0.1667, 0.3782], ["N", 0.1667, 0.6667, 0.3645], ["N", 0.3333, 1.0, 0.3645], ["N", 0.1667, 0.1667, 0.3645], ["N", 0.3333, 0.5, 0.3645], ["N", 0.5, 0.8333, 0.3645], ["N", 0.5, 0.3333, 0.3645], ["N", 0.6667, 0.6667, 0.3645], ["N", 0.8333, 1.0, 0.3645], ["N", 0.6667, 0.1667, 0.3645], ["N", 0.8333, 0.5, 0.3645], ["N", 0.0, 0.8333, 0.3645], ["N", 1.0, 0.3333, 0.3645], ["H", 0.3333, 1.0, 0.3426], ["H", 0.1667, 0.1667, 0.3426], ["H", 0.3333, 0.5, 0.3426], ["H", 0.5, 0.8333, 0.3426], ["H", 0.6667, 0.6667, 0.3426], ["H", 0.6667, 0.1667, 0.3426], ["H", 0.8333, 0.5, 0.3426], ["H", 0.0, 0.8333, 0.3426], ["H", 1.0, 0.3333, 0.3426], ["Ga", 0.9994, 0.4921, 0.0003], ["Ga", 0.1703, 0.8299, 0.9985], ["Ga", 0.0041, 0.9998, 0.0006], ["Ga", 0.167, 0.3313, 0.0017], ["Ga", 0.3323, 0.6626, 0.9999], ["Ga", 0.3359, 0.1695, 0.0004], ["Ga", 0.4937, 0.4975, 0.0008], ["Ga", 0.6748, 0.832, 0.9997], ["Ga", 0.5007, 0.9999, 0.0004], ["Ga", 0.6658, 0.3361, 0.0006], ["Ga", 0.8389, 0.6649, 0.0006], ["Ga", 0.8337, 0.164, 0.9992], ["N", 0.1664, 0.6622, 0.0137], ["N", 0.3329, 0.999, 0.0131], ["N", 0.1685, 0.1662, 0.0147], ["N", 0.3306, 0.4998, 0.015], ["N", 0.5038, 0.831, 0.0124], ["N", 0.5, 0.3348, 0.0151], ["N", 0.6684, 0.6622, 0.013], ["N", 0.8359, 0.9999, 0.0141], ["N", 0.6675, 0.1675, 0.0126], ["N", 0.836, 0.4982, 0.014], ["N", 0.005, 0.8326, 0.0134], ["N", 0.9982, 0.3282, 0.0143], ["Ga", 0.1666, 0.6661, 0.0553], ["Ga", 0.3326, 0.9998, 0.0551], ["Ga", 0.167, 0.1666, 0.0558], ["Ga", 0.3329, 0.5002, 0.0561], ["Ga", 0.5006, 0.8327, 0.055], ["Ga", 0.4997, 0.3335, 0.056], ["Ga", 0.6669, 0.6659, 0.0552], ["Ga", 0.8339, 0.0005, 0.0555], ["Ga", 0.6671, 0.167, 0.0551], ["Ga", 0.8338, 0.4998, 0.0556], ["Ga", 0.0013, 0.8335, 0.0553], ["Ga", 0.9995, 0.3326, 0.0557], ["N", 0.0, 0.5, 0.0693], ["N", 0.1667, 0.8333, 0.0693], ["N", 0.0, 0.0, 0.0693], ["N", 0.1667, 0.3333, 0.0693], ["N", 0.3333, 0.6667, 0.0693], ["N", 0.3333, 0.1667, 0.0693], ["N", 0.5, 0.5, 0.0693], ["N", 0.6667, 0.8333, 0.0693], ["N", 0.5, 0.0, 0.0693], ["N", 0.6667, 0.3333, 0.0693], ["N", 0.8333, 0.6667, 0.0693], ["N", 0.8333, 0.1667, 0.0693], ["Ga", 0.0, 0.5, 0.1112], ["Ga", 0.1667, 0.8333, 0.1112], ["Ga", 0.0, 0.0, 0.1112], ["Ga", 0.1667, 0.3333, 0.1112], ["Ga", 0.3333, 0.6667, 0.1112], ["Ga", 0.3333, 0.1667, 0.1112], ["Ga", 0.5, 0.5, 0.1112], ["Ga", 0.6667, 0.8333, 0.1112], ["Ga", 0.5, 0.0, 0.1112], ["Ga", 0.6667, 0.3333, 0.1112], ["Ga", 0.8333, 0.6667, 0.1112], ["Ga", 0.8333, 0.1667, 0.1112], ["N", 0.1667, 0.6667, 0.1249], ["N", 0.3333, 1.0, 0.1249], ["N", 0.1667, 0.1667, 0.1249], ["N", 0.3333, 0.5, 0.1249], ["N", 0.5, 0.8333, 0.1249], ["N", 0.5, 0.3333, 0.1249], ["N", 0.6667, 0.6667, 0.1249], ["N", 0.8333, 1.0, 0.1249], ["N", 0.6667, 0.1667, 0.1249], ["N", 0.8333, 0.5, 0.1249], ["N", 0.0, 0.8333, 0.1249], ["N", 1.0, 0.3333, 0.1249], ["Ga", 0.1667, 0.6667, 0.1668], ["Ga", 0.3333, 1.0, 0.1668], ["Ga", 0.1667, 0.1667, 0.1668], ["Ga", 0.3333, 0.5, 0.1668], ["Ga", 0.5, 0.8333, 0.1668], ["Ga", 0.5, 0.3333, 0.1668], ["Ga", 0.6667, 0.6667, 0.1668], ["Ga", 0.8333, 1.0, 0.1668], ["Ga", 0.6667, 0.1667, 0.1668], ["Ga", 0.8333, 0.5, 0.1668], ["Ga", 0.0, 0.8333, 0.1668], ["Ga", 1.0, 0.3333, 0.1668], ["N", 0.0, 0.5, 0.1805], ["N", 0.1667, 0.8333, 0.1805], ["N", 0.0, 0.0, 0.1805], ["N", 0.1667, 0.3333, 0.1805], ["N", 0.3333, 0.6667, 0.1805], ["N", 0.3333, 0.1667, 0.1805], ["N", 0.5, 0.5, 0.1805], ["N", 0.6667, 0.8333, 0.1805], ["N", 0.5, 0.0, 0.1805], ["N", 0.6667, 0.3333, 0.1805], ["N", 0.8333, 0.6667, 0.1805], ["N", 0.8333, 0.1667, 0.1805], ["Ga", 0.0, 0.5, 0.2223], ["Ga", 0.1667, 0.8333, 0.2223], ["Ga", 0.0, 0.0, 0.2223], ["Ga", 0.1667, 0.3333, 0.2223], ["Ga", 0.3333, 0.6667, 0.2223], ["Ga", 0.3333, 0.1667, 0.2223], ["Ga", 0.5, 0.5, 0.2223], ["Ga", 0.6667, 0.8333, 0.2223], ["Ga", 0.5, 0.0, 0.2223], ["Ga", 0.6667, 0.3333, 0.2223], ["Ga", 0.8333, 0.6667, 0.2223], ["Ga", 0.8333, 0.1667, 0.2223], ["N", 0.1667, 0.6667, 0.236], ["N", 0.3333, 1.0, 0.236], ["N", 0.1667, 0.1667, 0.236], ["N", 0.3333, 0.5, 0.236], ["N", 0.5, 0.8333, 0.236], ["N", 0.5, 0.3333, 0.236], ["N", 0.6667, 0.6667, 0.236], ["N", 0.8333, 1.0, 0.236], ["N", 0.6667, 0.1667, 0.236], ["N", 0.8333, 0.5, 0.236], ["N", 0.0, 0.8333, 0.236], ["N", 1.0, 0.3333, 0.236], ["H", 0.3333, 1.0, 0.2579], ["H", 0.1667, 0.1667, 0.2579], ["H", 0.3333, 0.5, 0.2579], ["H", 0.5, 0.8333, 0.2579], ["H", 0.6667, 0.6667, 0.2579], ["H", 0.6667, 0.1667, 0.2579], ["H", 0.8333, 0.5, 0.2579], ["H", 0.0, 0.8333, 0.2579], ["H", 1.0, 0.3333, 0.2579], ["O", 0.6467, 0.709, 0.8654], ["Ga", 0.1714, 0.688, 0.6582], ["O", 0.9006, 0.4342, 0.749], ["O", 0.7857, 0.8469, 0.9092], ["O", 0.7033, 0.8138, 0.7843], ["O", 0.021, 0.013, 0.9614], ["O", 0.0106, 0.6727, 0.9078], ["Ga", 0.5728, 0.7049, 0.9025], ["Ta", 0.5077, 0.3664, 0.9392], ["O", 0.0054, 0.9183, 0.8802], ["Ga", 0.4737, 0.9893, 0.7095], ["O", 0.4537, 0.4924, 0.9622], ["Ga", 0.8644, 0.0084, 0.9406], ["O", 0.7988, 0.742, 0.6856], ["Ta", 0.842, 0.8662, 0.8616], ["O", 0.9645, 0.5806, 0.8064], ["Ta", 0.3394, 0.2376, 0.8817], ["O", 0.353, 0.2885, 0.8083], ["Ga", 0.1868, 0.3268, 0.7122], ["Ga", 0.9022, 0.8692, 0.7841], ["Ga", 0.0046, 0.3121, 0.9393], ["O", 0.6113, 0.6554, 0.7344], ["Ta", 0.2847, 0.9014, 0.7782], ["Ga", 0.315, 0.4269, 0.8072], ["O", 0.1113, 0.9395, 0.6898], ["Ga", 0.49, 0.2763, 0.789], ["O", 0.0899, 0.8784, 0.7847], ["O", 0.0261, 0.3243, 0.6964], ["O", 0.9711, 0.7202, 0.7274], ["O", 0.5358, 0.837, 0.9194], ["O", 0.2084, 0.2861, 0.8694], ["O", 0.6409, 0.363, 0.9628], ["Ga", 0.9599, 0.6193, 0.7609], ["Ta", 0.9964, 0.1617, 0.663], ["O", 0.6843, 0.3251, 0.7969], ["O", 0.1748, 0.2024, 0.683], ["Ga", 0.0621, 0.7775, 0.82], ["O", 0.8041, 0.4219, 0.6901], ["Ga", 0.5955, 0.1614, 0.662], ["O", 0.9873, 0.4716, 0.9604], ["O", 0.3688, 0.8245, 0.6871], ["O", 0.4416, 0.5749, 0.7831], ["O", 0.3192, 0.3296, 0.9195], ["O", 0.8268, 0.6691, 0.7741], ["O", 0.3258, 0.1831, 0.6405], ["O", 0.0931, 0.7625, 0.8582], ["O", 0.8848, 0.0307, 0.6933], ["O", 0.0041, 0.1567, 0.92], ["Ta", 0.1794, 0.9149, 0.887], ["Ga", 0.7689, 0.719, 0.9386], ["Ga", 0.534, 0.5407, 0.846], ["O", 0.7764, 0.6158, 0.6381], ["Ta", 0.3854, 0.8313, 0.9377], ["O", 0.2999, 0.8594, 0.9053], ["Ga", 0.0035, 0.136, 0.7579], ["O", 0.6987, 0.0754, 0.7926], ["Ga", 0.3017, 0.4878, 0.9368], ["O", 0.4916, 0.4974, 0.6418], ["O", 0.5461, 0.7247, 0.6818], ["O", 0.8689, 0.1884, 0.6404], ["O", 0.478, 0.982, 0.9613], ["O", 0.1331, 0.4479, 0.9141], ["O", 0.362, 0.5278, 0.8418], ["O", 0.8203, 0.488, 0.858], ["O", 0.3415, 0.2054, 0.962], ["Ga", 0.7667, 0.0624, 0.7159], ["O", 0.322, 0.9153, 0.7347], ["O", 0.8635, 0.1773, 0.7468], ["Ga", 0.4623, 0.6174, 0.7123], ["O", 0.6417, 0.8114, 0.6359], ["O", 0.2446, 0.8125, 0.8136], ["O", 0.0015, 0.0287, 0.6394], ["O", 0.494, 0.3813, 0.8645], ["Ga", 0.0513, 0.4758, 0.8189], ["O", 0.6774, 0.3184, 0.6391], ["Ga", 0.2286, 0.4631, 0.8763], ["O", 0.7334, 0.84, 0.9619], ["Ga", 0.4884, 0.8175, 0.6571], ["O", 0.1057, 0.6142, 0.6947], ["O", 0.1723, 0.275, 0.7487], ["O", 0.4293, 0.1012, 0.6835], ["Ta", 0.9448, 0.8516, 0.7093], ["O", 0.294, 0.06, 0.8623], ["O", 0.1618, 0.3342, 0.9621], ["Ga", 0.9523, 0.4355, 0.7088], ["O", 0.3194, 0.6834, 0.6388], ["O", 0.8743, 0.6707, 0.9607], ["O", 0.359, 0.4433, 0.6957], ["O", 0.1869, 0.4839, 0.7954], ["O", 0.9664, 0.0636, 0.7946], ["O", 0.4099, 0.0888, 0.782], ["Ga", 0.8496, 0.1062, 0.8153], ["O", 0.1585, 0.6869, 0.7598], ["Ga", 0.8226, 0.4917, 0.6553], ["Ga", 0.8016, 0.2704, 0.7757], ["O", 0.3309, 0.6568, 0.9588], ["O", 0.5322, 0.9967, 0.6394], ["O", 0.3199, 0.6191, 0.7325], ["O", 0.8463, 0.1593, 0.9596], ["O", 0.1935, 0.8569, 0.6419], ["O", 0.9372, 0.9497, 0.7442], ["O", 0.9019, 0.8144, 0.8277], ["O", 0.6, 0.9383, 0.7336], ["Ga", 0.0184, 0.6398, 0.9451], ["O", 0.658, 0.11, 0.6937], ["O", 0.4215, 0.8238, 0.7792], ["O", 0.5528, 0.4117, 0.7611], ["O", 0.9175, 0.2966, 0.8087], ["O", 0.4927, 0.2532, 0.9091], ["O", 0.2102, 0.0608, 0.9129], ["Ga", 0.1679, 0.1627, 0.9399], ["O", 0.8296, 0.0178, 0.8494], ["O", 0.3834, 0.5807, 0.9008], ["O", 0.0021, 0.552, 0.6388], ["O", 0.1815, 0.792, 0.9597], ["O", 0.0943, 0.501, 0.8576], ["O", 0.1656, 0.331, 0.6397], ["Ga", 0.3272, 0.3491, 0.6591], ["Ga", 0.6119, 0.9084, 0.7727], ["Ga", 0.6576, 0.6771, 0.6581], ["O", 0.6403, 0.5427, 0.8155], ["Ga", 0.2569, 0.0266, 0.6651], ["O", 0.6229, 0.5685, 0.9207], ["Ga", 0.2403, 0.7289, 0.7206], ["Ga", 0.7675, 0.479, 0.8215], ["Ta", 0.6221, 0.5973, 0.7708], ["Ga", 0.9908, 0.5801, 0.874], ["Ga", 0.3086, 0.6331, 0.7723]]}, "definitions": "The barrier for holes is the channel's valence edge less the insulator's, and that for electrons is the insulator's conduction edge less the channel's. By our own rule, the glass's valence edge passes over one filled level for every 20 anions, which in oxides usually puts it 0.2 to 0.7 eV under the highest, and with nitrogen can put it further. Its conduction edge passes over up to as many empty levels that are spread over fewer than ten atoms.", "run_times": ["r²SCAN and HSE06 on the channel's crystal (4 atoms): 11 s on 16 vCPUs (Intel Xeon).", "melt, quench and vibrations of the glass with PET-MAD, 6 runs (119 atoms): 1,304 to 4,100 s each on 4 vCPUs (AMD EPYC, Intel Xeon).", "r²SCAN relaxation of the glass in the DFT code, 6 runs (119 atoms): 457 to 924 s each on 16 vCPUs (AMD EPYC, Intel Xeon).", "levels of the glass in the DFT code, once with HSE06 and twice with dielectric-dependent PBE0, 6 runs (119 atoms): 410 to 1,255 s each on 16 vCPUs (AMD EPYC, Intel Xeon).", "melt and quench of the insulator on the channel with PET-MAD, 10 runs (296 atoms): 1,293 to 9,352 s each on 16 vCPUs (AMD EPYC).", "r²SCAN relaxation of the stack in the DFT code, 10 runs (386 atoms): 459 to 924 s each on 16 vCPUs (Intel Xeon)."]}